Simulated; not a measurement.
{"formula": "RhPtCuAl", "space_group": "F-43m", "property": "relaxed structure and formation energy", "method": {"name": "r²SCAN", "program": "our DFT code", "known_error": "On alloys and other crystals with few anions or none in our tests, it missed measured formation enthalpies by 0.05 eV per atom and volumes by 1.5% on average. Its competing phases and elements may have used any of our builds. Put on one zero, their energies agreed within 0.13 meV per atom in nine of ten, but about one magnetic run in fifty ended in another state."}, "notes": ["A learned potential took the relaxation's first steps, and DFT finished it. No distortion of lower symmetry was looked for, except any that an order of spins or orbitals brings, so the crystal may be unstable against one.", "The values with spin–orbit coupling rest on a further run, with no atom moved. All the others leave it out. In our tests on six compounds, our DFT code and VASP differed by 0.01 eV per atom on average in the coupling's effect on the formation energy.", "The hull is built from a list of measured and predicted phases of these elements, in the same method. Most of those were relaxed by a learned potential and then loosely by DFT, which in a few left the potential's cell as it was.", "In our tests the cohesive energies of 22 transition metals missed by 0.4 eV per atom on average, and a compound carries its elements' errors in proportion.", "The states at the Fermi level are averaged over about 0.1 eV.", "The formation energy is relative to fcc Rh, fcc Pt, fcc Cu and fcc Al.", "Our list of phases has no other structure of this formula, so none was compared."], "structure": {"cell": {"a": 5.969}, "sites": [["Rh", "4a", 0, 0, 0], ["Pt", "4b", 0.5, 0.5, 0.5], ["Cu", "4c", 0.25, 0.25, 0.25], ["Al", "4d", 0.75, 0.75, 0.75]], "relaxed_in": "r²SCAN", "before_relaxation": {"source": "a calculated one from the Alexandria database", "space_group": "F-43m", "cell": {"a": 6.032}, "sites": [["Rh", "4a", 0, 0, 0], ["Pt", "4b", 0.5, 0.5, 0.5], ["Cu", "4c", 0.25, 0.25, 0.25], ["Al", "4d", 0.75, 0.75, 0.75]]}}, "values": {"formation_energy_eV_per_atom": -0.7, "energy_above_hull_meV_per_atom": 0, "cohesive_energy_eV_per_atom": 5.35, "band_gap_eV": 0.0, "states_at_fermi_level_per_eV_per_atom": 0.35, "unenhanced_sommerfeld_coefficient_mJ_per_K2_per_mol_of_atoms": 0.84, "density_g_per_cm3": 12.13, "volume_Å3_per_atom": 13.29, "magnetic_order": "none", "formation_energy_with_spin_orbit_eV_per_atom": -0.686, "band_gap_with_spin_orbit_eV": 0.0, "states_at_fermi_level_with_spin_orbit_per_eV_per_atom": 0.36, "dimensions_of_bonding": 3, "is_polar": false, "nearest_neighbours_Å": {"Pt–Cu": 2.58, "Rh–Al": 2.58, "Rh–Cu": 2.58}, "neighbours": {"Rh": "4 Al at 2.58 Å, 4 Cu at 2.58 Å and 6 Pt at 2.98 Å", "Pt": "4 Cu at 2.58 Å, 4 Al at 2.58 Å and 6 Rh at 2.98 Å", "Cu": "4 Rh at 2.58 Å, 4 Pt at 2.58 Å and 6 Al at 2.98 Å", "Al": "4 Rh at 2.58 Å, 4 Pt at 2.58 Å and 6 Cu at 2.98 Å"}, "lowest_mixture_of_other_formulas": [{"formula": "Pt4Cu3Al", "space_group": "I4/mmm", "share_of_atoms": 0.478, "formation_energy_eV_per_atom": -0.48, "structure_is_from": "Alexandria"}, {"formula": "Rh6CuAl5", "space_group": "Cmmm", "share_of_atoms": 0.457, "formation_energy_eV_per_atom": -1.013, "structure_is_by_analogy": true}, {"formula": "PtCu3", "space_group": "Pm-3m", "share_of_atoms": 0.043, "formation_energy_eV_per_atom": -0.158, "structure_is_from": "the Materials Project"}, {"formula": "Rh", "share_of_atoms": 0.022}], "energy_above_that_mixture_meV_per_atom": -1}, "notes_on_the_results": {"notes": ["No lower state came from starting with parallel spins."]}, "run_times": {"relaxation_and_ground_state": ["The learned potential PET-MAD, first guess at the structure, which DFT may not use (4 atoms): 14 s on 4 vCPUs (AMD EPYC).", "Our DFT code, r²SCAN single point, 4 runs (4 atoms): from 6 s (9×9×9 k-mesh, light settings) to 8 s (9×9×9 k-mesh, spin-polarised, light settings) on 4 vCPUs (AMD EPYC), summing to 28 s.", "Our DFT code, r²SCAN relaxation, 2 runs (4 atoms, 4 steps): 10 s (9×9×9 k-mesh) and 20 s (16×16×16 k-mesh) on 4 vCPUs (AMD EPYC).", "Our DFT code, r²SCAN single point with band energies (4 atoms, 1,024 k-points, bands at 145 k-points): 10 s on 4 vCPUs (AMD EPYC).", "Our DFT code, r²SCAN single point with density of states (4 atoms, 14×14×14 k-mesh): 11 s on 4 vCPUs (AMD EPYC).", "Our DFT code, r²SCAN+SOC single point with density of states (4 atoms, 14×14×14 k-mesh): 12 s on 16 vCPUs (AMD EPYC).", "Together these used 9.4 vCPU-minutes."]}}